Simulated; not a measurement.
{"formula": "GdHoAg2O4", "space_group": "P-3m1", "property": "refractive index and optical absorption", "method": {"name": "r²SCAN by independent particles, moved to HSE06's gap, without excitons, local fields, phonons or spin–orbit coupling", "program": "our DFT code", "known_error": "We have no test on magnets or with 4f electrons held in the core, and in our tests on 54 other crystals with direct gaps over 1.2 eV, it missed the refractive index measured below the gap by 3% on average."}, "notes": ["In a magnet one shift for all transitions is crude, and those within an ion's own shell, which colour many such crystals, are missing. The 4f electrons of Ho are held in the core, so every transition from or to them is missing, and the real crystal can absorb light below these onsets. r²SCAN misplaces the f levels of Gd, so the transitions from or to them are unreliable.", "Spin–orbit coupling, which is left out, may lower the onsets.", "The onsets share the error of HSE06's gap. In our tests on 80 compounds of Cu or Ag, HSE06 missed the measured gap by 0.35 eV on average, and was usually too narrow.", "The remaining notes are on the crystal's structure and ground state.", "Ho is calculated as trivalent, with its 4f electrons held in the core, so their moment and levels are left out. Its PAW file is pslibrary's, regenerated with an added f projector that was set by agreement with VASP.", "The gap in r²SCAN is usually too narrow, but the 4f levels that are left out, above all Pr's and Tb's, can really lie inside a wide gap, and make the real one narrower still.", "r²SCAN can choose the wrong magnetic order, or give one to a crystal that really has none."], "values": {"refractive_index_at_long_wavelengths": 2.09, "electronic_permittivity": 4.39, "refractive_index_at_589_nm": 2.17, "refractive_index_at_589_nm_by_polarisation": {"across c": 2.2, "along c": 2.11}, "birefringence_at_long_wavelengths": 0.072, "birefringence_at_589_nm": 0.094, "abbe_number": 20, "onset_of_direct_absorption_at_1_per_μm_eV": 4.51, "onset_above_band_gap_eV": 0.72, "onset_of_direct_absorption_at_10_per_μm_eV": 4.57, "direct_absorption_at_589_nm_per_μm": 0, "efficiency_of_an_ideal_solar_cell_0.5_μm_thick_by_direct_absorption_percent": 0.0}, "structure": {"cell": {"a": 3.525, "c": 12.415}, "sites": [["Ag", "2d", "1/3", "2/3", 0.2523], ["Gd", "1a", 0, 0, 0], ["Ho", "1b", 0, 0, 0.5], ["O", "2d", "1/3", "2/3", 0.0868], ["O", "2d", "1/3", "2/3", 0.4181]], "relaxed_in": "r²SCAN", "starting_structure": "a calculated one from the Open Quantum Materials Database"}, "ground_state": {"method": "r²SCAN", "program": "our DFT code", "energy_above_hull_meV_per_atom": 7, "magnetic_order_without_the_4f_moments_of_Ho": "antiferromagnetic"}, "notes_on_the_results": {"notes": ["Every transition is moved up by 0.98 eV, which makes the least direct gap 3.87 eV, as in HSE06. The band gap in HSE06 is 3.79 eV, and without phonons nothing is absorbed between the two.", "The transition across r²SCAN's least direct gap is weak: its Kane energy 2|p|²/m is 0.01 eV, as a mean over polarisations (0.00 across c and 0.03 along c). That is summed over the 2 transitions within about 0.03 eV of the lowest. The first transition at that point whose mean Kane energy is 1 eV or more lies 0.93 eV higher.", "Direct absorption that is under 1 per μm, but can still matter in a thick piece, begins at the least direct gap of 3.87 eV.", "Some polarisation reaches 1 per μm at 4.50 eV, and at 4.62 eV all of them do, a spread of 0.12 eV. By axis, it is first reached at 4.50 eV across c and 4.62 eV along c.", "Up to 11 eV, the mean ε₂, smoothed by 0.1 eV, has peaks of 9.1 at 5.2 eV, 4.8 at 6.9 eV and 3.4 at 9.5 eV."]}, "run_times": {"this_property": ["Our DFT code, HSE06 single point with band energies (16 atoms, 36 k-points, bands at 5 k-points, spin-polarised): 6.2 min on 16 vCPUs (Intel Xeon).", "Our DFT code, r²SCAN single point with independent-particle optics (16 atoms, 288 k-points, 180 bands, k·p interpolation between the k-points, spin-polarised): 77 s on 16 vCPUs (AMD EPYC).", "Our DFT code, r²SCAN single point with independent-particle optics (16 atoms, 288 k-points, 1 k-point for the optics, 62 empty bands, spin-polarised): 1.8 min on 16 vCPUs (Intel Xeon).", "Together these used 2.5 vCPU-hours."]}}